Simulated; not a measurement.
{"formula": "CsRb2Tl3F6", "space_group": "C2/m", "property": "band gap", "method": {"name": "HSE06, without phonons or spin–orbit coupling, but for the values that name the coupling", "program": "dft"}, "notes": ["The change that spin–orbit coupling makes to the gap is from HSE06 made self-consistent with it.", "In our tests on five halides of Tl or Pb, HSE06's gap with the coupling was 0.4 to 1.0 eV narrower than the measured one.", "Coordinates of k are in the reciprocal axes of the conventional cell."], "values": {"band_gap_eV": 4.59, "gap_type": "indirect", "valence_top_at": "zone-boundary point k = (0.5, 0.5, −0.5)", "conduction_bottom_at": "zone-boundary point k = (1, 0, −0.5)", "least_direct_gap_eV": 4.7, "least_direct_gap_at": "zone-boundary point k = (0.5, 0.5, −0.5)", "band_gap_with_spin_orbit_eV": 4.46, "least_direct_gap_with_spin_orbit_eV": 4.51}, "structure": {"cell": {"a": 17.598, "b": 3.985, "c": 8.035, "beta": 103.01}, "sites": [["Cs", "2a", 0, 0, 0], ["Rb", "4i", 0.332, 0, 0.6539], ["Tl", "2c", 0, 0, 0.5], ["Tl", "4i", 0.3294, 0, 0.1661], ["F", "4i", 0.1701, 0, 0.6001], ["F", "4i", 0.1806, 0, 0.1083], ["F", "4i", 0.4913, 0, 0.7302]], "relaxed_in": "r²SCAN", "starting_structure": "a calculated one from the Alexandria database"}, "ground_state": {"method": "r²SCAN", "program": "dft", "energy_above_hull_meV_per_atom": 34, "band_gap_eV": 3.83, "band_gap_with_spin_orbit_eV": 3.68, "magnetic_order": "none"}, "notes_on_the_results": {"on_the_method": {"known_error": "In our tests on ten ionic halides to which it gave 4 to 6 eV, HSE06 was 1.1 to 2.6 eV narrower than the measured band gap."}}, "run_times": {"this_property": ["HSE06 single point with band energies, 2 runs (12 atoms): 11 s (15 k-points, bands at 2 k-points) and 16 s (25 k-points, bands at 6 k-points) on 16 vCPUs (Intel Xeon).", "HSE06+SOC single point with band energies (12 atoms, 15 k-points, bands at 2 k-points): 71 s on 16 vCPUs (Intel Xeon).", "Together these used 26 vCPU-minutes."]}}